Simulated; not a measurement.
{"formula": "La2O2(CO3)", "space_group": "C2/c", "property": "Seebeck coefficient against doping and temperature", "of": {"carriers": "holes"}, "method": {"name": "Boltzmann equation at a constant relaxation time, on r²SCAN's bands with spin–orbit coupling", "program": "The DFT code and BoltzTraP2 26.3.1", "known_error": "In our only tests with gaps over 1 eV in r²SCAN, on three oxides and TiCoSb, whose gaps reach 2.2 eV, it fell short of all 14 measured coefficients, typically by a third. Our checks add no k-points between the lines that a note describes, so a value can occasionally be off by several times what they show, above all where many bands cross near an edge, as in a supercell."}, "notes": ["Each mass is that of one parabolic band with as many holes and the same conductivity or Seebeck coefficient.", "The values without an axis are for grains of all orientations side by side. In so low a symmetry the axes are the conductivity's principal ones, which are found anew at each doping and temperature.", "While one sign of carrier conducts, the coefficient depends on how the relaxation time changes with energy, and not on its length. The second set of values has scattering in proportion to the density of states, which in doped crystals missed measurements by more, nearly always falling short, and sometimes had the wrong sign.", "The highest power factor is sought among the dopings of 10¹⁷ to 10²¹ per cm³ that give the coefficient the carriers' own sign, and leave the Fermi level within 0.5 eV of the gap.", "Doping only moves the Fermi level in the static crystal's bands, which is crude at 10²¹ per cm³. Phonon drag and polarons are left out, and whether the crystal can be so doped or so heated isn't calculated.", "The remaining notes are on the crystal's structure and ground state.", "The gap in r²SCAN is typically 20 to 30% too narrow, by our tests."], "structure": {"cell": {"a": 12.234, "b": 7.064, "c": 16.494, "beta": 104.3}, "sites": [["La", "8f", 0.0518, 0.0871, 0.4051], ["La", "8f", 0.1136, 0.4185, 0.5969], ["La", "8f", 0.2164, 0.419, 0.9055], ["C", "4e", 0, 0.804, 0.25], ["C", "8f", 0.1931, 0.223, 0.2498], ["O", "4e", 0, 0.9851, 0.25], ["O", "8f", 0.0235, 0.2838, 0.8205], ["O", "8f", 0.0667, 0.4157, 0.4475], ["O", "8f", 0.103, 0.0815, 0.559], ["O", "8f", 0.1248, 0.2682, 0.1799], ["O", "8f", 0.1743, 0.2658, 0.321], ["O", "8f", 0.2168, 0.3677, 0.7514], ["O", "8f", 0.2296, 0.0844, 0.9408]], "relaxed_in": "r²SCAN", "starting_structure": "a calculated one from the Materials Project"}, "values": {"net_doping_per_cm3": [1e+18, 1e+19, 1e+20, 1e+21], "seebeck_coefficient_microvolt_per_K": {"300 K": [658, 460, 266, 93], "600 K": [730, 531, 333, 139], "900 K": [763, 564, 366, 168]}, "seebeck_coefficient_with_scattering_by_density_of_states_microvolt_per_K": {"300 K": [612, 414, 223, 77], "600 K": [695, 497, 300, 111], "900 K": [732, 533, 335, 137]}, "seebeck_coefficient_by_axis_microvolt_per_K": {"best conducting": {"300 K": [661, 463, 269, 95], "600 K": [730, 532, 334, 140], "900 K": [763, 565, 366, 168]}, "second": {"300 K": [662, 464, 270, 96], "600 K": [732, 534, 336, 138], "900 K": [762, 563, 365, 166]}, "third": {"300 K": [610, 412, 218, 47], "600 K": [695, 497, 300, null], "900 K": [null, null, null, null]}}, "conductivity_over_relaxation_time_1e18_per_ohm_m_s": {"300 K": [0.013, 0.13, 1.3, 12], "600 K": [0.011, 0.11, 1.1, 10], "900 K": [0.0089, 0.089, 0.88, 7.9]}, "conductivity_over_relaxation_time_by_axis_1e18_per_ohm_m_s": {"best conducting": {"300 K": [0.018, 0.18, 1.8, 17], "600 K": [0.016, 0.16, 1.6, 15], "900 K": [0.013, 0.13, 1.3, 11]}, "second": {"300 K": [0.018, 0.18, 1.8, 17], "600 K": [0.016, 0.16, 1.6, 15], "900 K": [0.013, 0.13, 1.3, 11]}, "third": {"300 K": [0.0024, 0.024, 0.22, 1.2], "600 K": [0.0015, 0.015, 0.14, null], "900 K": [null, null, null, null]}}, "fermi_level_below_the_valence_band_top_eV": {"300 K": [-0.13, -0.07, -0.01, 0.09], "600 K": [-0.32, -0.2, -0.08, 0.07], "900 K": [-0.54, -0.36, -0.18, 0.02]}, "conductivity_mass_in_electron_masses": {"300 K": [2.2, 2.2, 2.2, 2.4], "600 K": [2.5, 2.5, 2.5, 2.8], "900 K": [3.2, 3.2, 3.2, 3.6]}, "seebeck_mass_in_electron_masses": {"300 K": [3.6, 3.6, 3.6, 3.3], "600 K": [3.1, 3.1, 3.1, 2.7], "900 K": [2.7, 2.7, 2.7, 2.4]}, "highest_power_factor_over_relaxation_time_1e10_W_per_m_K2_s": {"300 K": 12, "600 K": 21, "900 K": 23}, "doping_at_that_power_factor_per_cm3": {"300 K": 4e+20, "600 K": 6e+20, "900 K": 8e+20}, "seebeck_coefficient_at_that_power_factor_microvolt_per_K": {"300 K": 150, "600 K": 180, "900 K": 191}, "gap_of_these_bands_eV": 4.35}, "ground_state": {"method": "r²SCAN", "program": "dft", "energy_above_hull_meV_per_atom": 0, "magnetic_order": "none"}, "notes_on_the_results": {"notes": ["The bands have a gap of 4.35 eV, against a gap of 4.35 eV without spin–orbit coupling. r²SCAN puts empty f bands too low and filled ones too high, so these results would be unreliable if the narrow f bands of La lay near a band edge, which this calculation doesn't tell.", "The sums count the calculated bands' states within 1.2 eV of the band edges, with BoltzTraP2's limit on the Fermi function's argument (fd._FD_XMAX) set to 60. For the second set, our script finds the mean squared velocity at each energy in bins of 0.005 meV, on up to eight randomly shifted k-meshes.", "BoltzTraP2 interpolated the bands from 479 k-points that symmetry leaves distinct, and misses further points near the edges by about 1 meV. The crystal's lattice planes lie up to 16.0 Å apart, so each k-point near a band edge was put on a line of 16 across the zone, at right angles to those planes. As a check, the sums were repeated with lines of half as many, and with a Fourier series that is smoother from one line to the next, each time with other random shifts. That changes the given tables of Seebeck coefficients and conductivities by 5% or less, with a coefficient's size taken as at least 86 μV/K and at most 500. Any that it changes by over 5%, or doesn't give, is null, as is an axis's coefficient wherever its conductivity is. So is any mass or power factor that rests on one, or itself changes by over 10%, or whose best doping isn't settled."]}, "run_times": {"this_property": ["r²SCAN+SOC single point with band energies, 2 runs (48 atoms, 15 k-points): 40 s (bands at 21 k-points) and 84 s (bands at 46 k-points) on 16 vCPUs (AMD EPYC).", "r²SCAN+SOC single point with band energies, 4 runs (48 atoms, 15 k-points): from 6.1 min to 19 min (both of those: bands at 110 k-points) on 16 vCPUs (Intel Xeon), summing to 52 min.", "BoltzTraP2, band interpolation and Boltzmann transport, 3 runs (48 atoms, 40 bands): from 42 s (243 irreducible k-points) to 73 s (479 irreducible k-points) on 4 vCPUs (Intel Xeon), summing to 2.9 min.", "Together these used 15 vCPU-hours."]}}